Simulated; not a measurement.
{"formula": "K2ZnGe2O6", "space_group": "C222_1", "property": "Bader charges", "method": {"name": "r²SCAN, with Bader's analysis of the density", "program": "our DFT code", "known_error": "In our tests on over 100 crystals, our DFT code's and VASP's mean charges of an element differed by 0.01 e in the median, and by about 0.3 e at most, in perchlorates, where our DFT code's match a calculation with all the electrons."}, "notes": ["A Bader charge is not an oxidation state: in a salt it's usually smaller, and in an alloy it also counts how the atoms share the space.", "Our own script averages the atoms' charges, and gives any maximum of the density on a bond between two like atoms of a non-metal or metalloid to those atoms.", "The remaining notes are on the crystal's structure and ground state.", "The gap in r²SCAN is typically 20 to 30% too narrow, by our tests."], "values": {"mean_charges_e": {"K": 0.87, "Zn": 1.32, "Ge": 2.43, "O": -1.32}, "mean_basin_volumes_Å3": {"K": 20.2, "Zn": 11.2, "Ge": 7.9, "O": 17.0}}, "structure": {"cell": {"a": 6.376, "b": 9.806, "c": 10.825}, "sites": [["K", "8c", 0.111, 0.1739, 0.0764], ["Zn", "4b", 0, 0.7989, 0.25], ["Ge", "8c", 0.1596, 0.4907, 0.8606], ["O", "4a", 0.5057, 0, 0], ["O", "4b", 0, 0.426, 0.25], ["O", "8c", 0.1199, 0.0918, 0.6178], ["O", "8c", 0.2121, 0.3232, 0.8224]], "relaxed_in": "r²SCAN", "starting_structure": "a calculated one from the Materials Project"}, "ground_state": {"method": "r²SCAN", "program": "our DFT code", "energy_above_hull_meV_per_atom": 0, "magnetic_order": "none"}, "run_times": {"this_property": ["Our DFT code, r²SCAN single point with Bader charges (22 atoms, 120 k-points): 69 s on 4 vCPUs (AMD EPYC)."]}}